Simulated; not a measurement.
{"film": "amorphous InGaZnO₄", "defect": "one added H", "series": "Added H atoms in amorphous InGaZnO₄, from site to site", "method": "Plane-wave PAW DFT in our DFT code, at the one k-point (¼, ¼, ¼) and at the film's own fixed lattice. r²SCAN found the structures, with the middle of a smooth cutoff at 330 eV in the searches and then at 540 eV. HSE06, DD-PBE0 and HISS are single points at those structures, at 510 eV. DD-PBE0 has 1/ε∞ = 0.276 of exact exchange, by the film's calculated ε∞, and HISS is a double range-separated hybrid. An even number of electrons was relaxed without spin, and then tested for a lower magnetic state in r²SCAN, but in the hybrids only at saddles with a narrow gap. \"HSE06, relaxed\" is no single point, but has each structure converged again in HSE06. At each charge DFT relaxed starting structures about the site, and for a full shell that stayed there a learned potential proposed more. The lowest form at the site was taken, which needn't be the lowest in the cell. Where hops were searched, it then settled, step by step, into any lower minimum that it reaches with its electrons kept, either over less than 0.2 eV or, if that minimum is no hop away, by a way no higher than its lowest hop. Values are for the settled form unless they say otherwise. H was searched throughout one sphere, of radius 3.5 Å about an O, so its forms lie at different places. At +1 it's a hydroxyl. At −1 it was searched as H⁻ on metal, and separately as a hydroxyl beside two electrons that metals trap within 4.2 Å of the H, and a level takes the lower of those in each method unless it says otherwise. That second search mostly began by drawing two metals together as the O between them made way. It had no learned potential, hops or settling, so how fast its form arises is unknown, and charge 0 wasn't started from it. A formation energy has the Fermi level at the conduction edge, counts O from ½O₂ and H from ½H₂ at rest, and has Kumagai and Oba's correction for a charge's images. A level (q/q′) is the Fermi level at which those charges tie. Levels are counted from the same method's conduction edge in the perfect cell, with its atoms at rest, so a negative one is in the gap and a positive one in the band. That edge is at Γ, from a 2×2×2 mesh. Electrons that spread over more than a quarter of the atoms are the band's, and give no value. Atoms' shares and charges, lengths and harmonic wavenumbers are r²SCAN's. A free energy adds the ideal gas and three modes for each atom that comes or goes, and no other change in the film's vibrations or edges. To see whether the glass itself had relaxed, each full shell's form was undone, with any missing O put back in the best of up to 25 holes. A form one hop away wasn't, and may include such a gain. It's the end of one of the lowest few hops, and others may end lower. In, Ga and Zn count as bonded to O within 2.65, 2.35 and 2.5 Å, and to H within 2.45, 2.2 and 2.25. A bond to O is broken or made if it passes that by 0.15 Å on both sides. Coordinates are in Å from the O, the vacant site, the H or the middle of two H.", "film's_making": "The film is modelled by 8 cubic, periodic and stoichiometric cells of 168 atoms, with no surface and no hydrogen of their own. A learned potential cooled each from a melt, at 10 K/ps from 1,900 to 700 K, at no pressure. r²SCAN relaxed the cells to zero pressure, though a cube keeps a shear stress of about 1 GPa, and aged them: it put a vacancy (neutral, and +2) or a proton at each O, or a hydride beside each metal atom, relaxed, undid that and relaxed again, and kept any form that was over 0.04 eV lower with no O–O or metal–metal bond. A wider search can still find lower ones. A sputtered or ALD film isn't made so, and its structure may differ.", "known_errors": "At 34 sites r²SCAN's search was repeated with twice the effort and another seed. Of their 60 forms, 49 kept their energy within 0.05 eV. Seven came out lower, by up to 0.4 eV (about 30% of r²SCAN's gap), and four higher, by up to 0.75. Forms in five compositions were relaxed again in cells eight times as large, in r²SCAN at the lower cutoff and with no new search. Some bare vacancies then gave their electrons to the band, and fell by 0.4 to 1.5 eV (30% of r²SCAN's gap or more), so the small cell can hold forms that a film wouldn't. They were all three neutral ones whose filled level lay within 0.3 eV of the conduction edge, three of 13 from there to 0.7, and seven of nine at +1 within 0.6, but none of 13 deeper forms. With electrons kept at the defect, 39 levels moved by 0.05 eV (root mean square; 4% of that gap), and 81 formation energies by 0.06, but 20 others, in which more than five atoms move over 0.5 Å, by 0.18 (15%). At the same structures, 16 r²SCAN levels differed in VASP by 0.04 eV, and 40 formation energies by 0.07 (root mean squares; 3 and 5% of the gap). From each method's conduction edge, 29 levels lay on average 0.57 eV higher in r²SCAN than in the RPA with G₀W₀'s edge, and 0.40 higher in HSE06 (19 and 14% of G₀W₀'s gap). DD-PBE0's and HISS's differed from the RPA's by 2 and 5% of it (root mean squares), though their gaps are 17% wider. Those tests were made before the hydroxyl was searched at −1. With about twice the starts its energy stayed within 0.05 eV at 17 of 24 sites, fell at six, by up to 0.3 eV (about 25% of r²SCAN's gap), and rose at one, by 0.4. A site then also starts from the whole cell's other minima, which lowered about one in eight, by a median of 0.3 eV and up to 1.2. Others may be missed by as much. In cells eight times as large, 20 forms with two electrons trapped beside one H were relaxed again too. Five of the nine whose filled level lay over r²SCAN's conduction edge or within 0.3 eV of it gave them to the band, but none of 11 deeper ones. With their electrons kept, their levels moved by 0.05 eV (root mean square; 3% of r²SCAN's gap). With the hydroxyl, 13 r²SCAN levels differed in VASP by 0.02 eV (2% of the gap), and 11 lay on average 0.57 eV over the RPA's, HSE06's 0.36 over, DD-PBE0's 0.04 under and HISS's 0.06 over (19, 12, 1 and 2% of G₀W₀'s gap). The correction for images puts its whole charge at the H, which by a model of two point charges lowers its level by about 0.02 eV.", "lab_check": "We found no measured thermodynamic level or formation energy of this defect in an amorphous film, so those and their trends with composition are unchecked. r²SCAN and HSE06 make H a shallow donor in crystalline ZnO, In₂O₃ and β-Ga₂O₃, as H or muonium is observed to be, while DD-PBE0 and HISS put its (+1/−1) level 0.3 eV under β-Ga₂O₃'s conduction edge. In dense amorphous InGaZnO₄ each method makes the lowest H⁺ stabler than the lowest H⁻ up to the conduction edge, in all eight cells, and in HSE06 no neutral atom was stable at any of 58 sites, as measured carriers and muons imply. A hydroxyl beside two trapped electrons, which was searched after that check, is stabler than the cell's lowest H⁺ at the edge in one of them in DD-PBE0 and HISS, and in none in r²SCAN or HSE06. With no bar set, H⁻'s filled level there (at the 50 or so sites where it stood out from the valence band) was on average 27% shallower in HSE06 than a measured state that grows with H but may be OH's, and 3 to 6% deeper in HISS and DD-PBE0. Five of hydrogen's harmonic wavenumbers in crystalline ZnO and In₂O₃ were 5.3% from measured ones in r²SCAN (root mean square, with the stretches' anharmonicity taken out), which just misses our bar of 5%. HSE06's gap of amorphous InGaZnO₄ is 21% under measured ones, and DD-PBE0's and HISS's are 8 to 9% over.", "cell": {"atoms": "In24 Ga24 Zn24 O96", "side_Å": 12.84, "film's_density_g/cm³": 5.84}, "site": "cell 5, site 96, an O that was chosen at random, apart from its cell's others", "cell's_gap_eV": {"r²SCAN": 1.36, "HSE06": 2.48, "DD-PBE0": 3.43, "HISS": 3.39, "HSE06, relaxed": 2.52}, "calculated_static_permittivity_in_the_correction": 13.1, "charges": [{"charge": "+1", "starting_structures": "61, of which 16 went to another place or bonding", "hydrogen_is": "a hydroxyl", "hydrogen": [{"nearest_O_Å": 0.978, "next_O_Å": 1.76, "between_those_O_Å": 2.72, "nearest_O's_metals": "In at 2.05 Å (6 O), In at 2.12 Å (6 O)", "Bader_charge_e": 0.61}], "from_the_chosen_site_Å": 2.67, "film's_change": {"furthest_move": "Ga by 0.87 Å", "move_over_0.5_Å": "2 Ga and 3 O", "bonds_broken": "1 In–O, 2 Ga–O and 1 Zn–O", "bonds_made": "2 In–O and 2 Ga–O"}, "atoms_within_3.5_Å_xyz": "H 0.00 0.00 0.00; O -0.42 0.79 -0.39; O 0.55 -1.64 0.32; Ga 0.51 -1.69 -1.54; In 0.50 2.38 0.53; Zn -1.22 -1.94 1.07; O 1.84 -0.38 -1.83; O 2.13 0.98 1.34; O -1.15 -1.31 -2.18; In -1.50 0.85 -2.21; O -2.51 -0.69 1.78; O -1.21 2.28 1.83; O 2.16 2.40 -0.98; In 3.34 0.46 -0.31", "H's_wavenumbers_cm⁻¹": [3417, 1092, 662], "formation_energy_eV": {"r²SCAN": -1.11, "HSE06": -0.87, "DD-PBE0": -0.47, "HISS": -0.5, "HSE06, relaxed": -0.81}, "of_which_the_images'_correction_in_r²SCAN_eV": 0.06}, {"charge": "0", "searched_without": "any start from the hydroxyl beside trapped electrons, which with one electron may be a form too, and the lowest", "starting_structures": "2, of which 2 gave electrons to the conduction band", "no_form": "r²SCAN found none here, and the hybrids weren't tried."}, {"charge": "−1", "searched_as": "H⁻ on metal", "starting_structures": "45, of which 9 went to another place or bonding and 10 gave electrons to the conduction band", "hydrogen_is": "H on metal", "hydrogen": [{"nearest_O_Å": 2.628, "its_metals": "Zn at 1.79 Å (4 O), In at 1.97 Å (4 O)", "Bader_charge_e": -0.48}], "from_the_chosen_site_Å": 2.57, "film's_change": {"furthest_move": "In by 1.09 Å", "move_over_0.5_Å": "1 In, 1 Zn and 1 O", "bonds_broken": "2 In–O and 1 Zn–O", "bonds_made": "2 In–O"}, "atoms_within_3.5_Å_xyz": "H 0.00 0.00 0.00; Zn 0.24 0.99 -1.47; In -1.11 -0.95 1.32; O -1.11 2.31 -0.59; O -2.10 -1.65 -0.45; O 0.71 -1.58 2.10; O 1.33 1.41 2.00; O 1.65 -0.01 -2.28; Ga 2.07 -0.28 1.91; O -2.31 0.72 1.58; O -1.23 0.56 -2.73; Ga -2.70 1.61 0.03; In 0.55 3.01 0.84; O 3.11 -0.61 0.46; Ga -2.42 -0.64 -2.02; In 1.57 -2.07 -2.20; O 1.16 3.01 -1.16", "H's_wavenumbers_cm⁻¹": [1336, 795, 667], "highest_filled_Kohn–Sham_level_with_over_8%_on_H,_where_near_or_over_the_valence_edge_eV": {"r²SCAN": -1.16, "HSE06": -2.07, "DD-PBE0": -3.0, "HISS": -2.9, "HSE06, relaxed": -2.02}, "formation_energy_eV": {"r²SCAN": 1.46, "HSE06": 1.32, "DD-PBE0": 0.91, "HISS": 0.96, "HSE06, relaxed": 1.29}, "of_which_the_images'_correction_in_r²SCAN_eV": 0.06, "to_add_for_a_free_energy_eV": {"for its H, against 0.05 bar of H₂": {"100 °C": 0.29}}}, {"charge": "−1", "searched_as": "a hydroxyl beside two trapped electrons", "starting_structures": "92, of which 31 went to another place or bonding, 35 gave electrons to the conduction band and 5 trapped their charge elsewhere in the film", "hydrogen_is": "a hydroxyl", "hydrogen": [{"nearest_O_Å": 0.983, "next_O_Å": 1.78, "between_those_O_Å": 2.63, "nearest_O's_metals": "Ga at 1.88 Å (4 O), Zn at 2.27 Å (5 O)", "Bader_charge_e": 0.6}], "trapped_electrons": {"of_the_highest_filled_level": "In with 3 O has 20% (and gains 0.62 e), In with 4 O has 16% (and gains 0.48 e)", "closest_of_those_metals": "In–In at 2.80 Å, against 3.50 in the perfect film"}, "from_the_chosen_site_Å": 3.08, "film's_change": {"furthest_move": "O by 2.15 Å", "move_over_0.5_Å": "2 O, 1 Zn, 2 Ga and 2 In", "bonds_broken": "4 In–O, 2 Ga–O and 2 Zn–O", "bonds_made": "2 In–O, 2 Ga–O and 3 Zn–O"}, "atoms_within_3.5_Å_xyz": "H 0.00 0.00 0.00; O -0.24 -0.32 0.90; O -0.37 -0.17 -1.73; Zn -1.19 -1.69 -0.64; Ga 1.02 0.37 2.12; O 2.28 -0.88 -0.66; Ga 1.45 -0.12 -2.16; In -1.13 2.25 0.97; Ga 1.80 -2.49 0.05; O 2.60 0.94 1.39; O 0.31 -2.99 -0.95; O 0.14 1.91 2.61; O 0.93 3.16 0.23; In -2.39 1.94 -1.51", "H's_wavenumbers_cm⁻¹": [3375, 1106, 724], "trapped_electrons'_Kohn–Sham_level_eV": {"r²SCAN": -0.84, "HSE06": -1.52, "DD-PBE0": -2.38, "HISS": -2.13}, "formation_energy_eV": {"r²SCAN": -0.19, "HSE06": -0.48, "DD-PBE0": -0.9, "HISS": -0.85}, "of_which_the_images'_correction_in_r²SCAN_eV": 0.06, "relaxed_at_+1,_in_r²SCAN_at_the_lower_cutoff": {"over_the_form_given_at_+1_eV": 1.32, "film's_furthest_atom_from_its_first_place_Å": 2.05}}], "level_(+1/−1)_from_the_conduction_edge_eV": {"r²SCAN": 0.46, "HSE06": 0.19, "DD-PBE0": -0.21, "HISS": -0.18}, "that_level_with_each_form_at_−1_eV": {"searched as H⁻ on metal": {"r²SCAN": 1.29, "HSE06": 1.09, "DD-PBE0": 0.69, "HISS": 0.73, "HSE06, relaxed": 1.05}, "searched as a hydroxyl beside two trapped electrons": {"r²SCAN": 0.46, "HSE06": 0.19, "DD-PBE0": -0.21, "HISS": -0.18}}, "stable_charge_at_the_conduction_edge,_before_any_hop": {"r²SCAN": "+1", "HSE06": "+1", "DD-PBE0": "−1", "HISS": "−1"}, "those_methods_agree_on_it": false, "notes": ["At charge +1, the film doesn't go back once the defect is undone, but in r²SCAN stays 0.20 eV over where it began.", "In the second form at −1, relaxing in HSE06 led to another structure, with a move of 0.8 Å, so that has no value.", "In the second form at −1, the film doesn't go back once the defect is undone, but in r²SCAN stays 1.10 eV over where it began."], "note_on_the_runs": "A run of rough relaxations has up to four, with the time of all and the steps of the longest.", "run_times": ["rough r²SCAN relaxations of a search, in our DFT code, 49 runs (168 to 169 atoms): 51 to 938 s each on 4 vCPUs (AMD EPYC, Intel Xeon).", "relaxations with a learned potential, and not DFT, 2 runs (169 atoms): 5 to 6 s each on one shared H100.", "rough r²SCAN relaxations of a search, in our DFT code, 10 runs (168 to 169 atoms): 55 to 506 s each on 8 vCPUs (AMD EPYC, Intel Xeon).", "r²SCAN relaxation and single point, in our DFT code, 5 runs (168 to 169 atoms): 183 to 340 s each on 8 vCPUs (AMD EPYC, Intel Xeon).", "single points in HSE06, DD-PBE0, HISS, with the search for lower states, in our DFT code, 2 runs (169 atoms): 51 to 66 s each on one H100.", "HSE06 relaxation and single point, in our DFT code, 2 runs (169 atoms): 23 to 29 s each on one H100.", "r²SCAN force constants by finite differences, in our DFT code, 3 runs (169 atoms): 264 to 374 s each on 8 vCPUs (AMD EPYC).", "single points in HSE06, DD-PBE0, HISS, with the search for lower states, in our DFT code, 2 runs (168 to 169 atoms): 37 to 46 s each on one H200.", "HSE06 relaxation and single point, in our DFT code, 2 runs (168 to 169 atoms): 19 to 28 s each on one H200.", "the molecule H₂ in each method, in our DFT code (2 atoms): 114 s on 8 vCPUs (AMD EPYC).", "r²SCAN relaxation and single point, in our DFT code (168 atoms): 12 s on one H200.", "single points in r²SCAN, HSE06, DD-PBE0, HISS, with the search for lower states, in our DFT code (168 atoms): 130 s on one H100.", "single points in HSE06, with the search for lower states, in our DFT code (168 atoms): 35 s on one H200."]}